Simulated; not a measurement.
{"formula": "GaF2", "space_group": "C2/c", "property": "electric field gradients and quadrupole couplings", "method": {"name": "r²SCAN", "program": "dft", "known_error": "In our tests on 74 crystals, 83 quadrupole couplings of various elements lay typically 10% from the measured ones, and within 25% four times in five, though small ones can be far off."}, "notes": ["The gradients are for atoms at rest. Vzz is the tensor's principal value of largest size. A coupling is the size of eQVzz/h, for the isotope's tabulated quadrupole moment Q (Stone, IAEA, INDC(NDS)-0833, 2021). A site's number counts its element's sites in the structure's order.", "The remaining notes are on the crystal's structure and ground state.", "The gap of a halide in r²SCAN is typically 25 to 35% too narrow, by our tests."], "structure": {"cell": {"a": 12.691, "b": 4.897, "c": 5.381, "beta": 106.69}, "sites": [["Ga", "4c", 0.25, 0.25, 0], ["Ga", "4e", 0, 0.2469, 0.25], ["F", "8f", 0.1085, 0.1079, 0.9306], ["F", "8f", 0.2063, 0.4526, 0.681]], "relaxed_in": "r²SCAN", "starting_structure": "a calculated one from the Alexandria database"}, "values": {"sites": {"Ga1": {"Vzz_1e21_V_per_m2": -4.88, "asymmetry": 0.15, "Vzz_axis": "towards a neighbouring F", "isotope": "69Ga", "quadrupole_coupling_size_MHz": 20.2, "highest_NQR_line_MHz": 10.1}, "Ga2": {"Vzz_1e21_V_per_m2": -3.8, "asymmetry": 0.37, "Vzz_axis": "along b", "isotope": "69Ga", "quadrupole_coupling_size_MHz": 15.7, "highest_NQR_line_MHz": 8.03}, "F1": {"Vzz_1e21_V_per_m2": 11.6, "asymmetry": 0.28}, "F2": {"Vzz_1e21_V_per_m2": 13.2, "asymmetry": 0.22}}}, "ground_state": {"method": "r²SCAN", "program": "dft", "energy_above_hull_meV_per_atom": 96, "magnetic_order": "none"}, "notes_on_the_results": {"notes": ["By Löwdin's projections, Ga1's p orbital along the axis of Vzz holds 0.38 electrons, and the two across it 0.36 each on average; Ga2's p orbital along the axis of Vzz holds 0.29 electrons, and the two across it 0.19 each on average. These counts move charge from anions to cations, so they compare only between sites with like neighbours, and to about 0.03 electron. In our tests an imbalance of under 0.2 electron followed the gradient poorly."]}, "run_times": {"this_property": ["r²SCAN single point with electric field gradients (12 atoms, 240 k-points): 15 s on 4 vCPUs (AMD EPYC).", "r²SCAN single point (12 atoms, 240 k-points): 23 s on 4 vCPUs (AMD EPYC).", "Together these used 2.5 vCPU-minutes."]}}